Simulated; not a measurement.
{"formula": "Ba3GdInS6", "space_group": "R-3c", "property": "surface energy and band edges", "of": {"face": "(1 0 -1 1)", "terminations": ["S, with In at 0.34 Å beneath it as cut", "S, with Ba at 0.35 Å beneath it as cut"]}, "method": {"name": "r²SCAN+rVV10 on a slab", "program": "dft"}, "notes": ["The cut breaks 14.3 Ba–S (3.16 to 3.33 Å), 2.9 In–S (2.63 Å) and 1.4 Gd–S (2.79 Å) bonds per nm², for the two new faces together.", "The slab's two sides differ, so its energy and stress are their means, and any pair of numbers is in the order of the terminations.", "The slab is bare and stoichiometric. A learned potential (PET-OMat, with Tb for Gd) chose its cut.", "The remaining notes are on the crystal's structure and ground state.", "The gap in r²SCAN+rVV10 is typically 20 to 30% too narrow, by our tests.", "r²SCAN+rVV10 can choose the wrong magnetic order, or give one to a crystal that really has none."], "caution": "Some of these results are doubtful; see the notes after them.", "values": {"mean_surface_energy_J_per_m2": null, "ionisation_energy_eV": null, "electron_affinity_eV": null}, "structure": {"cell": {"a": 12.107, "c": 13.84}, "sites": [["Ba", "18e", 0.3805, 0, 0.25], ["Gd", "6a", 0, 0, 0.25], ["In", "6b", 0, 0, 0], ["S", "36f", 0.0274, 0.1841, 0.3836]], "relaxed_in": "r²SCAN+rVV10", "starting_structure": "a measured one from the Crystallography Open Database", "slab": {"atoms": 66, "thickness_A": 25.1, "surface_cell": {"a": 8.38, "b": 8.38, "gamma": 92.6}}}, "ground_state": {"method": "r²SCAN+rVV10", "program": "dft", "energy_above_hull_meV_per_atom": 0, "magnetic_order": "ferromagnetic", "kind_of_order_is_decided_in_this_method": false}, "notes_on_the_results": {"notes": ["As cut, the slab has an electric field inside, from a polar cut or from charge that passes between its sides, and it wasn't relaxed. Another termination of this face needn't have one. Such a field tilts a slab's levels, and makes its energy depend on its thickness. So its figures are unreliable, and none is given as a value.", "The remaining notes are on the crystal's structure and ground state.", "The magnetic order is undecided, since the lowest states are too close to rank with confidence."], "on_the_method": {"known_error": "None applies, since it gives no value."}}, "run_times": {"this_property": ["The learned potential PET-OMat, first guess at the structure, which DFT may not use (22 atoms): 10 s on 4 vCPUs (AMD EPYC).", "The learned potential PET-OMat, screening and relaxations of candidate slabs, 6 runs: from 10 s (at most 96 atoms) to 4.3 min (at most 96 atoms, 12 faces) on 16 vCPUs, summing to 12 min.", "r²SCAN+rVV10 relaxation in a fixed cell, 5 runs (spin-polarised, cell with vacuum): from 55 s (44 atoms, 4 k-points, 5 steps) to 3.8 min (88 atoms, 2 k-points, 12 steps) on 16 vCPUs (AMD EPYC), summing to 12 min.", "r²SCAN+rVV10 relaxation in a fixed cell, 3 runs (2 k-points, spin-polarised, cell with vacuum): from 2.7 min (132 atoms, 6 steps) to 4.4 min (198 atoms, 6 steps) on 32 vCPUs (AMD EPYC), summing to 11 min.", "r²SCAN+rVV10 single point, 22 runs (spin-polarised): from 9 s (22 atoms, 3×3×3 k-mesh) to 25 min (66 atoms, 49 k-points, cell with vacuum) on 16 vCPUs (AMD EPYC), summing to 87 min.", "r²SCAN+rVV10 single point, 2 runs (22 atoms, spin-polarised): 31 s (20 k-points) and 38 s (24 k-points) on 4 vCPUs (AMD EPYC).", "r²SCAN+rVV10 single point, 3 runs (spin-polarised, cell with vacuum): from 2.8 min (198 atoms, 2 k-points) to 30 min (110 atoms, 25 k-points) on 32 vCPUs, summing to 49 min.", "r²SCAN+rVV10 single point with band energies, 4 runs (spin-polarised): from 11 s (22 atoms, 3×3×3 k-mesh, bands at 1 k-point) to 19 min (198 atoms, 2 k-points, bands at 9 k-points, cell with vacuum) on 16 vCPUs (AMD EPYC), summing to 37 min.", "r²SCAN+rVV10 single point with band energies (198 atoms, 2 k-points, bands at 9 k-points, spin-polarised, cell with vacuum): 8.8 min on 32 vCPUs (AMD EPYC).", "HSE06 single point with band energies (22 atoms, 3×3×3 k-mesh, bands at 2 k-points, spin-polarised): 83 s on 16 vCPUs (AMD EPYC).", "HSE06 single point, 4 runs (spin-polarised, cell with vacuum): from 2.8 min (44 atoms, 4 k-points) to 8.6 min (132 atoms, 1 k-point) on 16 vCPUs (AMD EPYC), summing to 24 min.", "Together these used 83 vCPU-hours.", "These runs were for 8 cuts of its faces together."]}}